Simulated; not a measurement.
{"formula": "Na2SO4·8H2O", "space_group": "P-1", "property": "surface energy and band edges", "of": {"face": "(0 0 1)", "terminations": ["H (out of NaO2H2), with OH at 0.70 Å, O at 0.96 Å, H at 1.08 Å, H at 1.49 Å, H at 1.67 Å, O at 1.81 Å, O at 2.26 Å, NaSO2H (out of NaSO3H) at 2.46 Å, half a plane of H at 2.69 Å and O at 2.95 Å beneath it as cut", "H, with half a plane of H at 0.16 Å, O (out of NaSO3H) at 0.41 Å, 2 H at 1.95 Å, 2 H at 2.49 Å, O at 2.69 Å, NaO2H (out of NaO2H2) at 2.87 Å and O at 3.02 Å beneath it as cut"]}, "method": {"name": "r²SCAN+rVV10 on a slab", "program": "dft"}, "notes": ["The cut isn't flat, but goes round some atoms.", "The cut breaks only hydrogen bonds, 17.4 H···O (1.73 to 1.89 Å) per nm², for the two new faces together.", "The slab's two sides differ, so its energy and stress are their means, and any pair of numbers is in the order of the terminations.", "The slab is bare and stoichiometric. A learned potential (PET-OMat) chose its cut.", "The remaining notes are on the crystal's structure and ground state.", "The gap in r²SCAN+rVV10 is typically 20 to 30% too narrow, by our tests."], "caution": "Some of these results are doubtful; see the notes after them.", "structure": {"cell": {"a": 7.857, "b": 8.042, "c": 8.196, "alpha": 85.75, "beta": 85.96, "gamma": 88.37}, "sites": [["Na", "1a", 0, 0, 0], ["Na", "1f", 0.5, 0, 0.5], ["Na", "2i", 0.1353, 0.5915, 0.8183], ["H", "2i", 0.0567, 0.6631, 0.508], ["H", "2i", 0.1132, 0.4024, 0.4046], ["H", "2i", 0.1252, 0.2526, 0.7129], ["H", "2i", 0.1369, 0.1176, 0.456], ["H", "2i", 0.1661, 0.9219, 0.6911], ["H", "2i", 0.1681, 0.9443, 0.391], ["H", "2i", 0.2034, 0.3094, 0.1012], ["H", "2i", 0.2502, 0.2409, 0.9345], ["H", "2i", 0.3021, 0.9147, 0.8178], ["H", "2i", 0.3084, 0.3097, 0.6407], ["H", "2i", 0.4003, 0.0918, 0.1501], ["H", "2i", 0.4178, 0.6605, 0.454], ["H", "2i", 0.4419, 0.6507, 0.9153], ["H", "2i", 0.4643, 0.9092, 0.1698], ["H", "2i", 0.4896, 0.3307, 0.3867], ["H", "2i", 0.4935, 0.4835, 0.8376], ["S", "2i", 0.2124, 0.6688, 0.204], ["O", "2i", 0.0323, 0.3116, 0.4069], ["O", "2i", 0.1075, 0.8236, 0.2147], ["O", "2i", 0.1322, 0.5499, 0.1059], ["O", "2i", 0.1837, 0.8838, 0.805], ["O", "2i", 0.1962, 0.0104, 0.48], ["O", "2i", 0.2199, 0.3226, 0.7305], ["O", "2i", 0.2286, 0.5909, 0.374], ["O", "2i", 0.2284, 0.2048, 0.0512], ["O", "2i", 0.3866, 0.7077, 0.1301], ["O", "2i", 0.4413, 0.5938, 0.8144], ["O", "2i", 0.4843, 0.2895, 0.5027], ["O", "2i", 0.4884, 0.0206, 0.2009]], "relaxed_in": "r²SCAN+rVV10", "starting_structure": "a calculated one from the Materials Project", "slab": {"atoms": 186, "thickness_A": 24.5, "surface_cell": {"a": 7.86, "b": 8.04, "gamma": 88.4}}}, "values": {"mean_surface_energy_J_per_m2": null, "ionisation_energy_eV": null, "electron_affinity_eV": null}, "ground_state": {"method": "r²SCAN+rVV10", "program": "dft", "energy_above_hull_meV_per_atom": 0, "magnetic_order": "none"}, "notes_on_the_results": {"notes": ["As cut, the slab has an electric field inside, from a polar cut or from charge that passes between its sides, and it wasn't relaxed. Another termination of this face needn't have one. Such a field tilts a slab's levels, and makes its energy depend on its thickness. So its figures are unreliable, and none is given as a value."], "on_the_method": {"known_error": "None applies, since it gives no value."}}, "run_times": {"this_property": ["The learned potential PET-OMat, first guess at the structure, which DFT may not use (62 atoms): 19 s on 4 vCPUs (AMD EPYC).", "The learned potential PET-OMat, screening and relaxations of candidate slabs, 5 runs: from 5.5 min (at most 128 atoms, 1 face) to 22 min (at most 128 atoms, 9 faces) on 16 vCPUs, summing to 60 min.", "r²SCAN+rVV10 relaxation in a fixed cell, 3 runs (cell with vacuum, 9 steps): from 48 s (124 atoms, 6 k-points) to 4.0 min (310 atoms, 4 k-points) on 16 vCPUs (AMD EPYC), summing to 6.4 min.", "r²SCAN+rVV10 single point, 18 runs: from 8 s (62 atoms, 3×3×3 k-mesh) to 9.2 min (186 atoms, 49 k-points, cell with vacuum) on 16 vCPUs, summing to 39 min.", "r²SCAN+rVV10 single point with band energies, 3 runs: from 7 s (62 atoms, 16 k-points, bands at 1 k-point) to 4.4 min (310 atoms, 4 k-points, bands at 14 k-points, cell with vacuum) on 16 vCPUs (AMD EPYC), summing to 4.6 min.", "HSE06 single point with band energies (62 atoms, 12 k-points, bands at 2 k-points): 23 s on 16 vCPUs (AMD EPYC).", "HSE06 single point (186 atoms, 4 k-points, cell with vacuum): 3.9 min on 16 vCPUs (AMD EPYC).", "Together these used 31 vCPU-hours.", "These runs were for 6 cuts of its faces together."]}}